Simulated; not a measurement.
{"formula": "Rb3YbF6", "space_group": "P2_1/c", "property": "refractive index and optical absorption", "method": {"name": "r²SCAN by independent particles, moved to HSE06's gap, without excitons, local fields, phonons or spin–orbit coupling", "program": "dft", "known_error": "We have no test on compounds of ytterbium, and in our tests on 54 other crystals with direct gaps over 1.2 eV, it missed the refractive index measured below the gap by 3% on average."}, "notes": ["Spin–orbit coupling, which is left out, splits a partly filled f shell, and may change the gap and this spectrum markedly.", "The onsets share the error of HSE06's gap. We have no test on such magnets, and in our tests on 44 magnetic insulators of 3d metals HSE06 missed the measured gap by 0.7 eV on average.", "Coordinates of k are in the reciprocal axes of the conventional cell.", "The remaining notes are on the crystal's structure and ground state.", "r²SCAN binds trivalent Yb too weakly, by about 0.6 eV for each Yb atom beyond its usual error, and divalent YbCl₂ by 0.4, in our tests against measurement. It also puts Yb's filled 4f levels too high, which narrows the gap of a compound of divalent Yb or closes it.", "Beside the open 4f shell of trivalent Ce, Eu or Yb, the gap in r²SCAN usually opens at the 4f levels, and was 4 to 8 times too narrow in our tests on five oxides.", "With spin–orbit coupling a gap in r²SCAN is usually too narrow, so it needn't be nearer the real one than the gap without.", "r²SCAN can choose the wrong magnetic order, or give one to a crystal that really has none."], "caution": "Some of these results are doubtful; see the notes after them.", "values": {"refractive_index_at_long_wavelengths": 1.36, "electronic_permittivity": 1.85, "refractive_index_at_589_nm": 1.36, "birefringence_at_long_wavelengths": 0.003, "birefringence_at_589_nm": 0.003, "abbe_number": 170, "onset_of_direct_absorption_at_1_per_μm_eV": 8.98, "onset_above_band_gap_eV": 2.19, "onset_of_direct_absorption_at_10_per_μm_eV": 10.26, "direct_absorption_at_589_nm_per_μm": 0, "efficiency_of_an_ideal_solar_cell_0.5_μm_thick_by_direct_absorption_percent": 0.0}, "structure": {"cell": {"a": 6.54, "b": 6.781, "c": 11.243, "beta": 124.7}, "sites": [["Rb", "2a", 0, 0, 0], ["Rb", "4e", 0.2287, 0.0492, 0.7459], ["Yb", "2d", 0.5, 0, 0.5], ["F", "4e", 0.1911, 0.1764, 0.4538], ["F", "4e", 0.2616, 0.7457, 0.432], ["F", "4e", 0.3906, 0.0554, 0.2836]], "relaxed_in": "r²SCAN", "starting_structure": "a guess, made by putting other elements into another crystal's structure, and relaxing or resizing it with learned potentials"}, "ground_state": {"method": "r²SCAN", "program": "dft", "energy_above_hull_meV_per_atom": 0, "magnetic_order": "ferromagnetic", "kind_of_order_is_decided_in_this_method": false}, "notes_on_the_results": {"notes": ["The shift to HSE06's gap, of 5.56 eV, is probably set by d or f levels. It would then be false for the other transitions, and this spectrum far from the real one.", "Every transition is moved up by 5.56 eV, which makes the least direct gap 6.80 eV, as in HSE06. That is also its band gap, to within 0.02 eV.", "The transition across r²SCAN's least direct gap, at a point near k = (0.24, 0.23, −0.27), is forbidden or nearly so: its Kane energy 2|p|²/m is under 0.01 eV. No transition at that point up to 3.0 eV higher has a mean Kane energy of 1 eV.", "Direct absorption that is under 1 per μm, but can still matter in a thick piece, begins at the least direct gap of 6.80 eV.", "The polarisations' onsets lie close together: their spread, from where one reaches 1 per μm to where all do, is 0.06 eV.", "Up to 14 eV, the mean ε₂, smoothed by 0.1 eV, has a peak of 0.31 at 10.4 eV.", "The shift exceeds the gap that it corrects, so the strength of the absorption near the edge is uncertain. Where that absorption is strong, the index is uncertain too, even at long wavelengths. In a magnet one shift for all transitions is crude, and those within an ion's own shell, which colour many such crystals, are missing. r²SCAN misplaces the f levels of Yb, so the transitions from or to them are unreliable.", "The remaining notes are on the crystal's structure and ground state.", "The magnetic order is undecided, since the lowest states are too close to rank with confidence."]}, "run_times": {"this_property": ["HSE06 single point with band energies (20 atoms, 24 k-points, bands at 6 k-points, spin-polarised): 14 min on 16 vCPUs (Intel Xeon).", "r²SCAN single point with independent-particle optics, 2 runs (20 atoms, 96 k-points, spin-polarised): 2.3 min (1 k-point for the optics, 39 empty bands) and 21 min (89 empty bands, k·p interpolation between the k-points) on 16 vCPUs (Intel Xeon).", "Together these used 9.9 vCPU-hours."]}}